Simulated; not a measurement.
{"material": "amorphous SiO₂/largely crystalline HfO₂ with an oxide layer of 50% Dy and 50% Li", "family": "dipole layers between amorphous silica and largely crystalline hafnia", "design": {"dopant": "Li", "codopant": "Dy", "share": 50}, "added_cations_1e14_per_cm2": {"Dy": 3.63, "Li": 3.63}, "method": "Learned potentials made this structure. NEP89 quenched the two films, and PET-MAD relaxed them, and then, with every mass set to 25 u, melted the middle of the stack at 5000 K, held it at 3200 K for 4.5 ps, cooled it to 1400 K in 9 ps and then to 100 K, and relaxed it. r²SCAN in our DFT code at 500 eV (PAW, Γ point, dipole correction) then relaxed it for up to 12 steps, towards 0.12 eV/Å. Atoms tagged 0 stayed where the potentials put them, and those tagged 2 moved as one body. The undoped stacks' and crystalline oxides' values were calculated beforehand in our DFT code, with the same PAW files. A threshold shift is the vacuum step of a blank, which is the same stack with a layer of HfO₂, less this stack's. The learned potential is poor for open 4f shells, so it melted Y in place of Dy, and only the DFT relaxation tells the two apart. There Dy is trivalent, with its 4f electrons held in the core, so their levels are left out of the gap.", "check_against_measurements": "This method missed its check: for six elements, differences between mean shifts were 0.32 V off, where 0.25 was allowed and predicting no change gives 0.44. That supports a large change's direction, and not its size. The other quantities are unchecked. Measured with Dy alone, in other stacks: about −0.25 V from a 1 nm cap, of which an unknown share reached the interface (Van Elshocht et al., Journal of Vacuum Science and Technology B 27, 209, 2009). No measured shift was compared for Li.", "limits": "There is no silicon channel, gate metal or fixed charge, and the layer was put at the interface by hand. The potentials have no explicit long-range electrostatics. PET-MAD's energies favour large dipoles more than r²SCAN's do, so it probably exaggerates differences between layers. The slab's free faces can set its gap. The melt's height is fixed by an assumed volume for each oxide, which the added thickness mostly repeats.", "note": "This is one small glass. Its step scatters from glass to glass by 0.6 to 1.2 V, depending on the layer, so only the mean of many is a prediction. A state's shares are as our DFT code divides it among the atoms, and another division would give other shares.", "caution": "Some of these results are doubtful; see the notes after them.", "zero_of_the_shifts": "The blank only adds HfO₂ to HfO₂, which should shift nothing, yet its vacuum step lies 0.26 ± 0.05 V from that of the stack with no layer, for an unknown cause. So the zero of these shifts is unsure by about that much, and those from the blank were mostly more negative than the measured ones.", "threshold_shift_of_all_cells_V": {"mean": -0.614, "standard_error": 0.071, "cells": 128, "mean_from_the_stack_with_no_layer": -0.349}, "r2SCAN": {"vacuum_step_hafnia_less_silica_eV": -0.978, "slab_gap_eV": 4.497, "highest_filled_state_shares": {"Si": 0.01, "O": 0.93, "Hf": 0.04, "Li": 0.01, "Dy": 0.01}, "lowest_empty_state_shares": {"Si": 0.0, "O": 0.39, "Hf": 0.61, "Li": 0.0, "Dy": 0.0}, "threshold_shift_V": -0.874, "largest_force_left_eV_per_angstrom": 0.123, "dopants": {"Dy": {"effective_coordination_number": 5.27, "oxygen_bond_angstrom": 2.257, "share_of_its_oxygens_on_Si": 0.38, "share_of_its_oxygens_on_Hf": 0.67}, "Li": {"effective_coordination_number": 3.32, "oxygen_bond_angstrom": 1.907, "share_of_its_oxygens_on_Si": 0.43, "share_of_its_oxygens_on_Hf": 0.64}}, "Si_O_Si_bridges": 45, "oxygens_on_one_Si": 7, "O_O_bonds": 0}, "structure_from_the_learned_potentials": {"cell_angstrom": [10.5, 10.5, 28.0], "elements": "Si Si Si O O O O O Si O O O O O O O O O Si O Si O O O Si O O O O O Si O Si O O Si Si O Si Si Si O O O Si O O O Si O O Si O Si Si O O O O O O O O Si O O O Si Si O Si Si Hf O O Hf Hf O Hf O O O O O O Hf O Hf O Hf Hf O O Hf Hf O O O O Hf O O Hf O O O O Hf Hf Hf O Hf O O O O O Hf O O O O O Hf O Hf Hf O Hf O O O Hf O Hf O O O O O Hf O O O O Li O O O O Li O O Dy Li Dy Dy O Li Dy", "tags": "1010001100100101101101001010101101011000111101100110110100011001010110001221222122211212222212121222111211211122111121211121212211112222212111211111111111111111", "positions_angstrom": [[5.67, 5.982, 10.968], [5.356, 6.507, 5.734], [5.475, 1.669, 9.086], [4.18, 5.397, 5.574], [1.628, 4.806, 5.502], [1.114, 8.47, 7.668], [4.83, 2.655, 10.224], [6.86, 2.112, 11.705], [8.049, 5.33, 5.946], [6.78, 2.412, 8.399], [2.929, 2.842, 15.136], [6.089, 2.103, 5.882], [2.906, 4.525, 7.798], [5.889, 4.565, 11.832], [0.042, 10.028, 5.87], [8.974, 3.622, 11.65], [7.176, 6.512, 10.975], [6.75, 5.894, 5.141], [3.403, 5.511, 9.027], [7.516, 9.385, 11.014], [1.043, 8.726, 6.076], [5.495, 8.198, 9.613], [2.514, 9.02, 5.517], [9.442, 9.755, 8.202], [0.159, 1.647, 9.51], [4.476, 9.098, 7.421], [5.046, 9.272, 11.99], [7.927, 3.803, 6.455], [4.294, 5.001, 14.433], [8.487, 1.21, 6.652], [10.086, 4.262, 10.65], [1.022, 0.638, 10.484], [0.017, 8.71, 8.826], [0.343, 5.393, 11.548], [3.513, 2.834, 5.861], [3.532, 3.677, 13.879], [1.124, 9.753, 11.419], [0.571, 7.324, 5.416], [4.574, 1.642, 6.234], [4.758, 7.742, 8.254], [5.497, 2.999, 11.672], [0.699, 8.684, 10.247], [5.724, 0.274, 9.808], [4.493, 2.706, 12.935], [0.358, 5.767, 5.855], [0.57, 3.176, 9.933], [2.64, 9.402, 11.849], [5.62, 6.753, 7.317], [9.351, 6.058, 8.381], [2.524, 5.324, 10.362], [9.171, 4.95, 9.508], [4.083, 9.208, 5.84], [4.957, 5.446, 9.573], [1.969, 5.561, 11.876], [9.804, 0.37, 7.074], [9.512, 7.45, 9.156], [4.896, 7.964, 5.115], [0.142, 5.61, 7.476], [4.504, 1.344, 7.838], [0.055, 9.336, 12.539], [2.354, 4.313, 12.885], [0.369, 1.413, 7.778], [4.37, 0.25, 5.416], [8.486, 2.026, 11.518], [9.456, 5.36, 5.12], [2.222, 7.013, 12.557], [3.315, 7.041, 8.421], [3.72, 8.203, 12.368], [5.97, 9.414, 10.647], [8.207, 6.273, 7.267], [3.06, 4.377, 6.174], [7.349, 2.369, 6.863], [8.192, 7.837, 14.905], [9.933, 5.186, 22.828], [6.436, 7.993, 22.884], [8.223, 10.138, 18.672], [1.186, 9.144, 22.453], [9.935, 10.436, 22.83], [8.184, 3.893, 22.458], [10.023, 3.85, 18.942], [1.185, 7.674, 21.062], [1.183, 5.15, 20.87], [2.933, 5.186, 22.824], [6.481, 1.566, 15.288], [4.933, 3.499, 17.486], [2.935, 1.31, 21.354], [2.883, 3.778, 18.89], [8.187, 9.143, 22.457], [6.432, 2.743, 22.885], [6.434, 1.307, 21.359], [1.184, 3.894, 22.452], [8.182, 2.422, 21.071], [6.442, 6.888, 15.334], [2.935, 6.56, 21.354], [8.366, 5.015, 18.762], [4.693, 10.399, 20.872], [7.863, 3.44, 17.655], [2.936, 7.996, 22.88], [4.69, 5.15, 20.872], [4.685, 3.894, 22.455], [1.206, 3.658, 17.087], [2.927, 6.257, 19.311], [1.298, 10.366, 18.808], [8.185, 7.673, 21.068], [10.2, 9.112, 18.606], [8.338, 0.931, 17.148], [8.184, 5.147, 20.874], [4.535, 6.744, 15.222], [10.024, 7.522, 17.387], [2.928, 2.445, 17.327], [4.687, 7.674, 21.066], [9.932, 1.308, 21.357], [4.394, 6.334, 17.174], [8.636, 6.892, 13.289], [1.237, 6.508, 17.297], [6.424, 5.883, 19.147], [8.184, 10.398, 20.875], [6.408, 2.122, 17.223], [6.434, 5.184, 22.831], [9.905, 1.059, 19.226], [4.494, 0.954, 16.978], [7.334, 9.537, 14.458], [1.183, 10.399, 20.87], [9.966, 2.377, 17.489], [9.938, 7.995, 22.88], [4.624, 10.148, 18.579], [4.688, 9.144, 22.455], [1.182, 2.423, 21.063], [1.222, 5.032, 18.685], [8.449, 6.217, 17.13], [6.405, 1.116, 19.025], [9.946, 6.362, 19.238], [6.436, 6.557, 21.358], [4.685, 2.424, 21.065], [9.934, 6.559, 21.356], [6.435, 10.434, 22.833], [2.936, 10.436, 22.823], [9.091, 1.562, 10.037], [2.933, 2.746, 22.878], [8.176, 8.738, 17.123], [4.483, 5.036, 18.77], [3.032, 1.131, 19.176], [9.935, 2.745, 22.882], [6.376, 9.105, 19.02], [2.855, 9.142, 18.513], [7.799, 5.274, 12.386], [3.939, 8.32, 14.046], [4.549, 6.838, 11.809], [9.084, 1.235, 12.728], [10.131, 8.04, 15.437], [0.953, 3.316, 15.185], [9.816, 2.493, 15.529], [1.238, 1.124, 17.254], [8.894, 7.925, 11.432], [0.678, 8.028, 13.784], [5.26, 10.211, 14.957], [8.53, 0.969, 14.737], [5.008, 8.929, 16.657], [2.822, 7.416, 17.887], [6.45, 7.496, 17.593]]}, "structure_after_r2SCAN": {"cell_angstrom": [10.5, 10.5, 28.0], "elements": "Si Si Si O O O O O Si O O O O O O O O O Si O Si O O O Si O O O O O Si O Si O O Si Si O Si Si Si O O O Si O O O Si O O Si O Si Si O O O O O O O O Si O O O Si Si O Si Si Hf O O Hf Hf O Hf O O O O O O Hf O Hf O Hf Hf O O Hf Hf O O O O Hf O O Hf O O O O Hf Hf Hf O Hf O O O O O Hf O O O O O Hf O Hf Hf O Hf O O O Hf O Hf O O O O O Hf O O O O Li O O O O Li O O Dy Li Dy Dy O Li Dy", "tags": "1010001100100101101101001010101101011000111101100110110100011001010110001221222122211212222212121222111211211122111121211121212211112222212111211111111111111111", "positions_angstrom": [[5.797, 6.02, 10.835], [5.356, 6.507, 5.734], [5.455, 1.7, 9.067], [4.18, 5.397, 5.574], [1.628, 4.806, 5.502], [1.114, 8.47, 7.668], [4.813, 2.799, 10.073], [6.949, 2.14, 11.353], [8.049, 5.33, 5.946], [6.78, 2.412, 8.399], [3.274, 2.538, 14.823], [6.089, 2.103, 5.882], [2.906, 4.525, 7.798], [6.086, 4.592, 11.642], [0.042, 10.028, 5.87], [9.14, 3.506, 11.581], [7.263, 6.638, 10.841], [6.75, 5.894, 5.141], [3.485, 5.496, 8.987], [7.54, 9.51, 10.782], [1.043, 8.726, 6.076], [5.455, 8.236, 9.614], [2.514, 9.02, 5.517], [9.442, 9.755, 8.202], [0.286, 1.657, 9.447], [4.476, 9.098, 7.421], [5.217, 9.219, 12.048], [7.927, 3.803, 6.455], [4.44, 4.872, 14.22], [8.487, 1.21, 6.652], [10.188, 4.224, 10.568], [1.213, 0.702, 10.431], [0.017, 8.71, 8.826], [0.499, 5.315, 11.426], [3.513, 2.834, 5.861], [3.731, 3.548, 13.665], [1.299, 9.836, 11.381], [0.571, 7.324, 5.416], [4.574, 1.642, 6.234], [4.758, 7.742, 8.254], [5.629, 3.055, 11.449], [0.507, 8.825, 10.338], [5.527, 0.328, 9.874], [4.696, 2.667, 12.697], [0.358, 5.767, 5.855], [0.684, 3.19, 9.812], [2.808, 9.253, 11.563], [5.62, 6.753, 7.317], [9.351, 6.058, 8.381], [2.729, 5.2, 10.356], [9.189, 4.922, 9.494], [4.083, 9.208, 5.84], [5.07, 5.506, 9.448], [2.079, 5.441, 11.813], [9.804, 0.37, 7.074], [9.56, 7.431, 9.172], [4.896, 7.964, 5.115], [0.142, 5.61, 7.476], [4.504, 1.344, 7.838], [0.459, 9.6, 12.736], [2.44, 4.172, 12.809], [0.369, 1.413, 7.778], [4.37, 0.25, 5.416], [8.556, 1.967, 11.331], [9.456, 5.36, 5.12], [2.349, 6.92, 12.429], [3.315, 7.041, 8.421], [3.798, 8.09, 12.273], [5.974, 9.464, 10.592], [8.207, 6.273, 7.267], [3.06, 4.377, 6.174], [7.349, 2.369, 6.863], [8.689, 7.145, 14.574], [10.46, 4.67, 22.35], [6.963, 7.476, 22.405], [8.738, 9.667, 18.208], [1.713, 8.628, 21.974], [10.462, 9.919, 22.351], [8.71, 3.377, 21.978], [10.499, 3.373, 18.526], [1.712, 7.158, 20.583], [1.71, 4.633, 20.392], [3.46, 4.67, 22.345], [7.157, 0.898, 14.826], [5.499, 3.035, 17.01], [3.462, 0.794, 20.875], [3.399, 3.288, 18.393], [8.714, 8.626, 21.978], [6.958, 2.227, 22.406], [6.961, 0.79, 20.88], [1.711, 3.378, 21.973], [8.709, 1.906, 20.592], [6.768, 6.5, 14.863], [3.462, 6.044, 20.875], [8.87, 4.53, 18.257], [5.22, 9.883, 20.393], [8.407, 2.966, 17.124], [3.462, 7.48, 22.401], [5.217, 4.634, 20.394], [5.212, 3.377, 21.976], [1.637, 3.191, 16.682], [3.422, 5.728, 18.865], [1.836, 9.888, 18.33], [8.712, 7.157, 20.589], [10.733, 8.645, 18.146], [8.895, 0.436, 16.69], [8.711, 4.63, 20.395], [4.854, 6.599, 14.976], [10.558, 7.057, 16.957], [3.428, 1.965, 16.855], [5.214, 7.158, 20.587], [10.459, 0.791, 20.878], [4.901, 5.965, 16.852], [9.038, 6.387, 12.885], [1.76, 6.043, 16.841], [6.96, 5.383, 18.675], [8.711, 9.881, 20.396], [6.957, 1.616, 16.679], [6.961, 4.668, 22.352], [10.443, 0.58, 18.758], [5.016, 0.522, 16.47], [8.0, 8.828, 13.765], [1.71, 9.883, 20.391], [10.458, 1.903, 17.045], [10.465, 7.479, 22.401], [5.144, 9.694, 18.061], [5.215, 8.628, 21.976], [1.709, 1.906, 20.584], [1.725, 4.537, 18.226], [8.947, 5.769, 16.581], [6.944, 0.636, 18.502], [10.427, 5.88, 18.743], [6.963, 6.041, 20.879], [5.212, 1.908, 20.586], [10.461, 6.042, 20.877], [6.962, 9.918, 22.354], [3.463, 9.92, 22.344], [9.212, 1.539, 9.88], [3.46, 2.23, 22.399], [8.676, 8.28, 16.686], [5.01, 4.534, 18.299], [3.568, 0.632, 18.71], [10.462, 2.229, 22.403], [6.872, 8.637, 18.57], [3.384, 8.67, 17.995], [7.967, 5.122, 12.035], [4.004, 8.176, 13.924], [4.681, 6.789, 11.735], [9.032, 1.004, 12.449], [10.619, 7.608, 15.026], [1.331, 2.982, 14.789], [10.38, 1.928, 15.073], [1.775, 0.64, 16.784], [8.842, 8.058, 11.484], [1.234, 8.009, 13.627], [5.911, 9.722, 14.344], [9.35, 0.207, 14.322], [5.547, 8.486, 16.17], [3.289, 6.923, 17.542], [6.952, 7.036, 17.174]]}, "notes_on_the_results": {"known_limit": "Where our DFT code holds a lanthanide's 4f shell in the core, it uses pslibrary's PAW files with an added f projector. That projector was set by agreement with VASP, so a repeat in VASP isn't wholly independent. "}, "run_times": ["melt and quench of 2 cells with the learned potential PET-MAD, 64 runs (160 atoms): 2,082 to 7,195 s each on 4 vCPUs (AMD EPYC, Intel Xeon).", "r²SCAN relaxation in our DFT code, 128 runs (160 atoms): 103 to 866 s each on 16 vCPUs (AMD EPYC, Intel Xeon).", "HSE06 single point in our DFT code, 4 runs (160 atoms): 633 to 886 s each on 16 vCPUs (AMD EPYC, Intel Xeon)."]}